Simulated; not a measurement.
{"material": "amorphous Zr₀.₆La₀.₄O₁.₈ on GaN", "family": "amorphous insulators on GaN and silicon carbide", "design": {"channel": "GaN", "host": "Zr", "guest": "La", "share": 0.4, "nitrogen": 0}, "what": "one periodic stack of amorphous Zr₀.₆La₀.₄O₁.₈ and GaN(0001), with two interfaces", "formula": "Ga120La14Zr21H18N120O72", "method": "Quenched from the melt with the learned potential PET-MAD, and partly relaxed in r²SCAN with the channel's inner planes held. The barriers use this stack's line-up, HSE06 edges for the channel, and dielectric-dependent PBE0 edges for the vibrating glass. The channel is two mirrored halves, whose backs are capped with hydrogen and face each other across a gap.", "check_against_measurements": {"summary": "Barriers for holes were compared with 18 photoemission values from three groups, mostly of simple oxides on GaN. A change of insulator within one group's values was 0.63 eV off, against 1.03 eV for predicting no change, but among the metal oxides alone it was hardly better than predicting no change. Barriers for electrons failed the same check (1.6 eV off, no better than no change), and oxynitrides, the interface's own dipole and the other properties are unchecked.", "properties": {"barrier for holes": {"bar": "missed, with an error in a change of 0.63 eV, where 0.5 was allowed and predicting no change gives 1.03", "least_change_taken_as_resolved": "0.65 eV"}}, "failed": {"barrier for electrons": "an error in a change of 1.63 eV, against a bar of 0.50 and 1.60 for predicting no change"}}, "known_limit": "Against 12 measured cases on GaN and SiC, ten of this method's conduction edges were within about 0.8 eV, as often high as low. MgO's was about 3 eV too low, and that of an oxide of Al and Ti 1.5 eV too high. So a change in the barrier for electrons between insulators was no better than predicting none.", "caveats": ["By our own rule, a cell is partly crystallised if its cations' strongest Bragg peak is over half a perfect crystal's. Glassy ones have 0.15 to 0.4 of it, and some lie between.", "The hybrid's gaps of these glasses can miss those of real films by about 2 eV either way. Silica's is 9.9 eV against a measured 8.9 (Afanas'ev and Stesmans, 2000), and MgO's barriers on GaN are 2.3 eV for holes and 0.1 for electrons, against a measured 1.2 and 2.8 (Supardan and colleagues, 2019)."], "against_photoemission": "This very pair wasn't compared. In the check's ZrO₂ on GaN, the insulator's conduction edge over the channel's valence edge is 0.32 eV below one group's measured value, and the barrier for holes is 0.75 eV above one group's measured value. This design may miss by another amount.", "quench_ps": 13.8, "partly_crystallised": false, "strongest_bragg_peak_of_the_cations": 0.296, "barriers_ev": {"electrons": 1.355, "holes": 1.024}, "r2scan_gap_at_one_k_point_ev": 2.309, "largest_force_left_ev_angstrom": 0.034, "structure_from_learned_potential": {"lattice_angstrom": [[9.567, 5.524, 0.0], [-9.567, 5.524, 0.0], [0.0, 0.0, 45.488]], "sites_fractional": [["Ga", 0.0034, 0.5014, 0.6142], ["Ga", 0.1646, 0.8332, 0.6164], ["Ga", 0.9967, 0.9953, 0.6174], ["Ga", 0.1609, 0.3254, 0.6163], ["Ga", 0.3297, 0.6637, 0.6154], ["Ga", 0.33, 0.1634, 0.6164], ["Ga", 0.4938, 0.5001, 0.6172], ["Ga", 0.663, 0.8332, 0.6196], ["Ga", 0.4959, 0.9932, 0.6174], ["Ga", 0.6548, 0.3284, 0.6149], ["Ga", 0.8302, 0.6618, 0.6175], ["Ga", 0.8279, 0.1757, 0.6161], ["N", 0.1675, 0.6701, 0.6018], ["N", 0.3321, 0.9983, 0.6026], ["N", 0.1622, 0.1604, 0.603], ["N", 0.3264, 0.4954, 0.6024], ["N", 0.4985, 0.8291, 0.6028], ["N", 0.4916, 0.3334, 0.6017], ["N", 0.6649, 0.6674, 0.6046], ["N", 0.8298, 0.0024, 0.6051], ["N", 0.6564, 0.1622, 0.6022], ["N", 0.8299, 0.4947, 0.603], ["N", 0.9958, 0.8295, 0.6026], ["N", 0.999, 0.3326, 0.6015], ["Ga", 0.1674, 0.6678, 0.5591], ["Ga", 0.3336, 0.9999, 0.5598], ["Ga", 0.1662, 0.1657, 0.5598], ["Ga", 0.3326, 0.4992, 0.5597], ["Ga", 0.5005, 0.8331, 0.5599], ["Ga", 0.4985, 0.3334, 0.5593], ["Ga", 0.6665, 0.6672, 0.5606], ["Ga", 0.8326, 1.0, 0.5608], ["Ga", 0.6651, 0.1657, 0.5594], ["Ga", 0.8328, 0.4996, 0.5597], ["Ga", 0.9995, 0.8329, 0.5598], ["Ga", 0.0001, 0.3329, 0.5591], ["N", 0.0, 0.5, 0.5456], ["N", 0.1667, 0.8333, 0.5456], ["N", 0.0, 0.0, 0.5456], ["N", 0.1667, 0.3333, 0.5456], ["N", 0.3333, 0.6667, 0.5456], ["N", 0.3333, 0.1667, 0.5456], ["N", 0.5, 0.5, 0.5456], ["N", 0.6667, 0.8333, 0.5456], ["N", 0.5, 0.0, 0.5456], ["N", 0.6667, 0.3333, 0.5456], ["N", 0.8333, 0.6667, 0.5456], ["N", 0.8333, 0.1667, 0.5456], ["Ga", 0.0, 0.5, 0.5026], ["Ga", 0.1667, 0.8333, 0.5026], ["Ga", 0.0, 0.0, 0.5026], ["Ga", 0.1667, 0.3333, 0.5026], ["Ga", 0.3333, 0.6667, 0.5026], ["Ga", 0.3333, 0.1667, 0.5026], ["Ga", 0.5, 0.5, 0.5026], ["Ga", 0.6667, 0.8333, 0.5026], ["Ga", 0.5, 0.0, 0.5026], ["Ga", 0.6667, 0.3333, 0.5026], ["Ga", 0.8333, 0.6667, 0.5026], ["Ga", 0.8333, 0.1667, 0.5026], ["N", 0.1667, 0.6667, 0.4886], ["N", 0.3333, 1.0, 0.4886], ["N", 0.1667, 0.1667, 0.4886], ["N", 0.3333, 0.5, 0.4886], ["N", 0.5, 0.8333, 0.4886], ["N", 0.5, 0.3333, 0.4886], ["N", 0.6667, 0.6667, 0.4886], ["N", 0.8333, 1.0, 0.4886], ["N", 0.6667, 0.1667, 0.4886], ["N", 0.8333, 0.5, 0.4886], ["N", 0.0, 0.8333, 0.4886], ["N", 1.0, 0.3333, 0.4886], ["Ga", 0.1667, 0.6667, 0.4455], ["Ga", 0.3333, 1.0, 0.4455], ["Ga", 0.1667, 0.1667, 0.4455], ["Ga", 0.3333, 0.5, 0.4455], ["Ga", 0.5, 0.8333, 0.4455], ["Ga", 0.5, 0.3333, 0.4455], ["Ga", 0.6667, 0.6667, 0.4455], ["Ga", 0.8333, 1.0, 0.4455], ["Ga", 0.6667, 0.1667, 0.4455], ["Ga", 0.8333, 0.5, 0.4455], ["Ga", 0.0, 0.8333, 0.4455], ["Ga", 1.0, 0.3333, 0.4455], ["N", 0.0, 0.5, 0.4315], ["N", 0.1667, 0.8333, 0.4315], ["N", 0.0, 0.0, 0.4315], ["N", 0.1667, 0.3333, 0.4315], ["N", 0.3333, 0.6667, 0.4315], ["N", 0.3333, 0.1667, 0.4315], ["N", 0.5, 0.5, 0.4315], ["N", 0.6667, 0.8333, 0.4315], ["N", 0.5, 0.0, 0.4315], ["N", 0.6667, 0.3333, 0.4315], ["N", 0.8333, 0.6667, 0.4315], ["N", 0.8333, 0.1667, 0.4315], ["Ga", 0.0, 0.5, 0.3884], ["Ga", 0.1667, 0.8333, 0.3884], ["Ga", 0.0, 0.0, 0.3884], ["Ga", 0.1667, 0.3333, 0.3884], ["Ga", 0.3333, 0.6667, 0.3884], ["Ga", 0.3333, 0.1667, 0.3884], ["Ga", 0.5, 0.5, 0.3884], ["Ga", 0.6667, 0.8333, 0.3884], ["Ga", 0.5, 0.0, 0.3884], ["Ga", 0.6667, 0.3333, 0.3884], ["Ga", 0.8333, 0.6667, 0.3884], ["Ga", 0.8333, 0.1667, 0.3884], ["N", 0.1667, 0.6667, 0.3744], ["N", 0.3333, 1.0, 0.3744], ["N", 0.1667, 0.1667, 0.3744], ["N", 0.3333, 0.5, 0.3744], ["N", 0.5, 0.8333, 0.3744], ["N", 0.5, 0.3333, 0.3744], ["N", 0.6667, 0.6667, 0.3744], ["N", 0.8333, 1.0, 0.3744], ["N", 0.6667, 0.1667, 0.3744], ["N", 0.8333, 0.5, 0.3744], ["N", 0.0, 0.8333, 0.3744], ["N", 1.0, 0.3333, 0.3744], ["H", 0.3333, 1.0, 0.3519], ["H", 0.1667, 0.1667, 0.3519], ["H", 0.3333, 0.5, 0.3519], ["H", 0.5, 0.8333, 0.3519], ["H", 0.6667, 0.6667, 0.3519], ["H", 0.6667, 0.1667, 0.3519], ["H", 0.8333, 0.5, 0.3519], ["H", 0.0, 0.8333, 0.3519], ["H", 1.0, 0.3333, 0.3519], ["Ga", 0.005, 0.5005, 0.0009], ["Ga", 0.1698, 0.8344, 0.001], ["Ga", 0.0001, 0.9993, 0.9993], ["Ga", 0.1736, 0.3386, 0.001], ["Ga", 0.3377, 0.6696, 0.9987], ["Ga", 0.3376, 0.1703, 0.009], ["Ga", 0.5019, 0.5041, 0.9979], ["Ga", 0.6696, 0.8338, 0.0009], ["Ga", 0.5071, 0.0009, 0.9995], ["Ga", 0.666, 0.3336, 0.9986], ["Ga", 0.8336, 0.6672, 0.0003], ["Ga", 0.8347, 0.1684, 0.0004], ["N", 0.1731, 0.6703, 0.0145], ["N", 0.3389, 0.0023, 0.0139], ["N", 0.1669, 0.1658, 0.0142], ["N", 0.3381, 0.5048, 0.0143], ["N", 0.5029, 0.8341, 0.0144], ["N", 0.5026, 0.3391, 0.0145], ["N", 0.668, 0.666, 0.0141], ["N", 0.8365, 0.0015, 0.0142], ["N", 0.6679, 0.1695, 0.0142], ["N", 0.8338, 0.4995, 0.0133], ["N", 0.0018, 0.8347, 0.0141], ["N", 0.0043, 0.3337, 0.0144], ["Ga", 0.1681, 0.6667, 0.0571], ["Ga", 0.3343, 0.9981, 0.058], ["Ga", 0.1643, 0.1663, 0.058], ["Ga", 0.3347, 0.5015, 0.0569], ["Ga", 0.5001, 0.8328, 0.057], ["Ga", 0.5032, 0.337, 0.0579], ["Ga", 0.6667, 0.6665, 0.0569], ["Ga", 0.8335, 0.0002, 0.057], ["Ga", 0.6669, 0.1672, 0.0568], ["Ga", 0.8334, 0.4999, 0.0566], ["Ga", 0.9998, 0.8334, 0.057], ["Ga", 0.0002, 0.3334, 0.0572], ["N", 0.0, 0.5, 0.0712], ["N", 0.1667, 0.8333, 0.0712], ["N", 0.0, 0.0, 0.0712], ["N", 0.1667, 0.3333, 0.0712], ["N", 0.3333, 0.6667, 0.0712], ["N", 0.3333, 0.1667, 0.0712], ["N", 0.5, 0.5, 0.0712], ["N", 0.6667, 0.8333, 0.0712], ["N", 0.5, 0.0, 0.0712], ["N", 0.6667, 0.3333, 0.0712], ["N", 0.8333, 0.6667, 0.0712], ["N", 0.8333, 0.1667, 0.0712], ["Ga", 0.0, 0.5, 0.1142], ["Ga", 0.1667, 0.8333, 0.1142], ["Ga", 0.0, 0.0, 0.1142], ["Ga", 0.1667, 0.3333, 0.1142], ["Ga", 0.3333, 0.6667, 0.1142], ["Ga", 0.3333, 0.1667, 0.1142], ["Ga", 0.5, 0.5, 0.1142], ["Ga", 0.6667, 0.8333, 0.1142], ["Ga", 0.5, 0.0, 0.1142], ["Ga", 0.6667, 0.3333, 0.1142], ["Ga", 0.8333, 0.6667, 0.1142], ["Ga", 0.8333, 0.1667, 0.1142], ["N", 0.1667, 0.6667, 0.1283], ["N", 0.3333, 1.0, 0.1283], ["N", 0.1667, 0.1667, 0.1283], ["N", 0.3333, 0.5, 0.1283], ["N", 0.5, 0.8333, 0.1283], ["N", 0.5, 0.3333, 0.1283], ["N", 0.6667, 0.6667, 0.1283], ["N", 0.8333, 1.0, 0.1283], ["N", 0.6667, 0.1667, 0.1283], ["N", 0.8333, 0.5, 0.1283], ["N", 0.0, 0.8333, 0.1283], ["N", 1.0, 0.3333, 0.1283], ["Ga", 0.1667, 0.6667, 0.1713], ["Ga", 0.3333, 1.0, 0.1713], ["Ga", 0.1667, 0.1667, 0.1713], ["Ga", 0.3333, 0.5, 0.1713], ["Ga", 0.5, 0.8333, 0.1713], ["Ga", 0.5, 0.3333, 0.1713], ["Ga", 0.6667, 0.6667, 0.1713], ["Ga", 0.8333, 1.0, 0.1713], ["Ga", 0.6667, 0.1667, 0.1713], ["Ga", 0.8333, 0.5, 0.1713], ["Ga", 0.0, 0.8333, 0.1713], ["Ga", 1.0, 0.3333, 0.1713], ["N", 0.0, 0.5, 0.1854], ["N", 0.1667, 0.8333, 0.1854], ["N", 0.0, 0.0, 0.1854], ["N", 0.1667, 0.3333, 0.1854], ["N", 0.3333, 0.6667, 0.1854], ["N", 0.3333, 0.1667, 0.1854], ["N", 0.5, 0.5, 0.1854], ["N", 0.6667, 0.8333, 0.1854], ["N", 0.5, 0.0, 0.1854], ["N", 0.6667, 0.3333, 0.1854], ["N", 0.8333, 0.6667, 0.1854], ["N", 0.8333, 0.1667, 0.1854], ["Ga", 0.0, 0.5, 0.2284], ["Ga", 0.1667, 0.8333, 0.2284], ["Ga", 0.0, 0.0, 0.2284], ["Ga", 0.1667, 0.3333, 0.2284], ["Ga", 0.3333, 0.6667, 0.2284], ["Ga", 0.3333, 0.1667, 0.2284], ["Ga", 0.5, 0.5, 0.2284], ["Ga", 0.6667, 0.8333, 0.2284], ["Ga", 0.5, 0.0, 0.2284], ["Ga", 0.6667, 0.3333, 0.2284], ["Ga", 0.8333, 0.6667, 0.2284], ["Ga", 0.8333, 0.1667, 0.2284], ["N", 0.1667, 0.6667, 0.2425], ["N", 0.3333, 1.0, 0.2425], ["N", 0.1667, 0.1667, 0.2425], ["N", 0.3333, 0.5, 0.2425], ["N", 0.5, 0.8333, 0.2425], ["N", 0.5, 0.3333, 0.2425], ["N", 0.6667, 0.6667, 0.2425], ["N", 0.8333, 1.0, 0.2425], ["N", 0.6667, 0.1667, 0.2425], ["N", 0.8333, 0.5, 0.2425], ["N", 0.0, 0.8333, 0.2425], ["N", 1.0, 0.3333, 0.2425], ["H", 0.3333, 1.0, 0.2649], ["H", 0.1667, 0.1667, 0.2649], ["H", 0.3333, 0.5, 0.2649], ["H", 0.5, 0.8333, 0.2649], ["H", 0.6667, 0.6667, 0.2649], ["H", 0.6667, 0.1667, 0.2649], ["H", 0.8333, 0.5, 0.2649], ["H", 0.0, 0.8333, 0.2649], ["H", 1.0, 0.3333, 0.2649], ["O", 0.501, 0.5061, 0.9577], ["La", 0.2169, 0.0357, 0.9303], ["O", 0.3849, 0.4065, 0.8198], ["La", 0.6779, 0.8944, 0.7611], ["O", 0.3652, 0.3525, 0.7186], ["O", 0.1583, 0.436, 0.9076], ["O", 0.9411, 0.7035, 0.8217], ["La", 0.0954, 0.0535, 0.7431], ["O", 0.3208, 0.1394, 0.7679], ["O", 0.539, 0.468, 0.7638], ["Zr", 0.1546, 0.4639, 0.6785], ["O", 0.7328, 0.9215, 0.9062], ["O", 0.1232, 0.9945, 0.8288], ["O", 0.0171, 0.8462, 0.9138], ["O", 0.0063, 0.0069, 0.9579], ["O", 0.2838, 0.582, 0.7137], ["O", 0.1241, 0.677, 0.9033], ["Zr", 0.3378, 0.4952, 0.9311], ["O", 0.6499, 0.8479, 0.6615], ["Zr", 0.9911, 0.8153, 0.6821], ["La", 0.8489, 0.0596, 0.6812], ["La", 0.8831, 0.13, 0.8529], ["O", 0.8507, 0.6527, 0.6577], ["O", 0.5756, 0.9764, 0.7942], ["O", 0.0374, 0.5163, 0.6545], ["Zr", 0.4661, 0.0527, 0.8682], ["O", 0.17, 0.8466, 0.9605], ["Zr", 0.592, 0.5278, 0.8102], ["Zr", 0.9144, 0.5128, 0.8114], ["O", 0.74, 0.6866, 0.9024], ["La", 0.6776, 0.1851, 0.9278], ["La", 0.0142, 0.2095, 0.9304], ["O", 0.3242, 0.6454, 0.6568], ["O", 0.8576, 0.2938, 0.8066], ["O", 0.9566, 0.5388, 0.7676], ["Zr", 0.0034, 0.4672, 0.892], ["La", 0.7858, 0.6326, 0.7414], ["O", 0.555, 0.7052, 0.723], ["O", 0.1938, 0.5919, 0.8134], ["O", 0.3653, 0.351, 0.9076], ["O", 0.9867, 0.5232, 0.8526], ["O", 0.7335, 0.7196, 0.7879], ["Zr", 0.2262, 0.4331, 0.806], ["O", 0.4469, 0.1452, 0.8236], ["O", 0.2706, 0.0218, 0.8835], ["O", 0.0291, 0.5255, 0.9616], ["Zr", 0.4752, 0.3425, 0.6801], ["O", 0.1675, 0.8514, 0.6573], ["O", 0.8416, 0.6816, 0.959], ["O", 0.0702, 0.8869, 0.774], ["Zr", 0.5263, 0.8358, 0.9332], ["O", 0.8337, 0.1762, 0.9606], ["Zr", 0.9229, 0.8743, 0.8084], ["O", 0.8789, 0.2522, 0.8947], ["O", 0.8178, 0.2107, 0.6555], ["O", 0.803, 0.0821, 0.7303], ["O", 0.3405, 0.1579, 0.6576], ["Zr", 0.8351, 0.8386, 0.9314], ["O", 0.6995, 0.4223, 0.8111], ["O", 0.6467, 0.4329, 0.7127], ["La", 0.618, 0.456, 0.9188], ["O", 0.4786, 0.6685, 0.9053], ["Zr", 0.343, 0.993, 0.6828], ["O", 0.5156, 0.9861, 0.9595], ["O", 0.6798, 0.8329, 0.9601], ["O", 0.3088, 0.8797, 0.8377], ["O", 0.0666, 0.1197, 0.8896], ["Zr", 0.3926, 0.5236, 0.7421], ["Zr", 0.64, 0.7557, 0.8713], ["O", 0.2989, 0.8497, 0.7793], ["O", 0.8939, 0.8618, 0.7173], ["O", 0.4194, 0.6347, 0.7819], ["O", 0.6488, 0.2422, 0.7625], ["La", 0.1707, 0.7299, 0.7391], ["O", 0.9119, 0.0159, 0.7815], ["O", 0.6574, 0.1156, 0.8481], ["O", 0.3666, 0.6746, 0.9578], ["O", 0.6206, 0.5866, 0.8513], ["O", 0.4546, 0.1648, 0.7084], ["O", 0.204, 0.3413, 0.9613], ["O", 0.4736, 0.4915, 0.6576], ["Zr", 0.386, 0.7753, 0.8117], ["O", 0.9605, 0.6476, 0.7105], ["O", 0.8194, 0.8916, 0.8448], ["O", 0.8557, 0.485, 0.9148], ["La", 0.9155, 0.2976, 0.7544], ["O", 0.1079, 0.2877, 0.8354], ["Zr", 0.4676, 0.7673, 0.686], ["Zr", 0.5012, 0.2766, 0.7455], ["La", 0.8288, 0.4282, 0.6807], ["O", 0.499, 0.9553, 0.9016], ["O", 0.4717, 0.9536, 0.6577], ["La", 0.0849, 0.7977, 0.8654], ["O", 0.9813, 0.971, 0.6583], ["O", 0.1783, 0.3737, 0.7642], ["O", 0.5038, 0.7677, 0.8433], ["O", 0.1415, 0.3058, 0.6572], ["O", 0.6276, 0.3177, 0.9592], ["O", 0.1709, 0.9261, 0.7121], ["O", 0.5433, 0.2299, 0.8918], ["La", 0.2655, 0.2316, 0.8625], ["Zr", 0.0109, 0.6675, 0.9392], ["O", 0.6264, 0.3361, 0.6548], ["Zr", 0.267, 0.9912, 0.8008], ["Zr", 0.6371, 0.1802, 0.8069], ["O", 0.9932, 0.3728, 0.7072], ["O", 0.3882, 0.863, 0.7102]]}, "structure_after_r2scan": {"lattice_angstrom": [[9.567, 5.524, 0.0], [-9.567, 5.524, 0.0], [0.0, 0.0, 45.488]], "sites_fractional": [["Ga", 0.0023, 0.5005, 0.6146], ["Ga", 0.1652, 0.833, 0.6164], ["Ga", 0.9964, 0.9955, 0.6168], ["Ga", 0.1619, 0.3256, 0.6163], ["Ga", 0.3295, 0.6629, 0.6154], ["Ga", 0.3302, 0.1623, 0.6164], ["Ga", 0.4946, 0.4996, 0.6172], ["Ga", 0.6622, 0.8318, 0.6196], ["Ga", 0.4962, 0.9924, 0.6174], ["Ga", 0.6558, 0.3284, 0.6155], ["Ga", 0.8311, 0.6622, 0.6178], ["Ga", 0.8286, 0.1752, 0.6167], ["N", 0.1669, 0.669, 0.6019], ["N", 0.3327, 0.9977, 0.6025], ["N", 0.1631, 0.1606, 0.6027], ["N", 0.3274, 0.4953, 0.6023], ["N", 0.4982, 0.8281, 0.6027], ["N", 0.4923, 0.3327, 0.6019], ["N", 0.6655, 0.667, 0.6044], ["N", 0.8289, 0.0016, 0.6048], ["N", 0.6573, 0.1623, 0.6024], ["N", 0.83, 0.4949, 0.603], ["N", 0.9965, 0.8294, 0.6025], ["N", 0.9996, 0.3327, 0.6016], ["Ga", 0.1672, 0.6677, 0.5593], ["Ga", 0.3337, 0.9999, 0.5599], ["Ga", 0.1664, 0.1659, 0.5598], ["Ga", 0.3327, 0.4991, 0.5597], ["Ga", 0.5004, 0.833, 0.5599], ["Ga", 0.4987, 0.3334, 0.5595], ["Ga", 0.6667, 0.6672, 0.5607], ["Ga", 0.8322, 0.0, 0.5609], ["Ga", 0.6651, 0.1658, 0.5598], ["Ga", 0.8328, 0.4996, 0.5599], ["Ga", 0.9996, 0.8327, 0.5599], ["Ga", 0.0001, 0.333, 0.5593], ["N", 0.0, 0.5, 0.5456], ["N", 0.1667, 0.8333, 0.5456], ["N", 0.0, 0.0, 0.5456], ["N", 0.1667, 0.3333, 0.5456], ["N", 0.3333, 0.6667, 0.5456], ["N", 0.3333, 0.1667, 0.5456], ["N", 0.5, 0.5, 0.5456], ["N", 0.6667, 0.8333, 0.5456], ["N", 0.5, 0.0, 0.5456], ["N", 0.6667, 0.3333, 0.5456], ["N", 0.8333, 0.6667, 0.5456], ["N", 0.8333, 0.1667, 0.5456], ["Ga", 0.0, 0.5, 0.5026], ["Ga", 0.1667, 0.8333, 0.5026], ["Ga", 0.0, 0.0, 0.5026], ["Ga", 0.1667, 0.3333, 0.5026], ["Ga", 0.3333, 0.6667, 0.5026], ["Ga", 0.3333, 0.1667, 0.5026], ["Ga", 0.5, 0.5, 0.5026], ["Ga", 0.6667, 0.8333, 0.5026], ["Ga", 0.5, 0.0, 0.5026], ["Ga", 0.6667, 0.3333, 0.5026], ["Ga", 0.8333, 0.6667, 0.5026], ["Ga", 0.8333, 0.1667, 0.5026], ["N", 0.1667, 0.6667, 0.4886], ["N", 0.3333, 1.0, 0.4886], ["N", 0.1667, 0.1667, 0.4886], ["N", 0.3333, 0.5, 0.4886], ["N", 0.5, 0.8333, 0.4886], ["N", 0.5, 0.3333, 0.4886], ["N", 0.6667, 0.6667, 0.4886], ["N", 0.8333, 1.0, 0.4886], ["N", 0.6667, 0.1667, 0.4886], ["N", 0.8333, 0.5, 0.4886], ["N", 0.0, 0.8333, 0.4886], ["N", 1.0, 0.3333, 0.4886], ["Ga", 0.1667, 0.6667, 0.4455], ["Ga", 0.3333, 1.0, 0.4455], ["Ga", 0.1667, 0.1667, 0.4455], ["Ga", 0.3333, 0.5, 0.4455], ["Ga", 0.5, 0.8333, 0.4455], ["Ga", 0.5, 0.3333, 0.4455], ["Ga", 0.6667, 0.6667, 0.4455], ["Ga", 0.8333, 1.0, 0.4455], ["Ga", 0.6667, 0.1667, 0.4455], ["Ga", 0.8333, 0.5, 0.4455], ["Ga", 0.0, 0.8333, 0.4455], ["Ga", 1.0, 0.3333, 0.4455], ["N", 0.0, 0.5, 0.4315], ["N", 0.1667, 0.8333, 0.4315], ["N", 0.0, 0.0, 0.4315], ["N", 0.1667, 0.3333, 0.4315], ["N", 0.3333, 0.6667, 0.4315], ["N", 0.3333, 0.1667, 0.4315], ["N", 0.5, 0.5, 0.4315], ["N", 0.6667, 0.8333, 0.4315], ["N", 0.5, 0.0, 0.4315], ["N", 0.6667, 0.3333, 0.4315], ["N", 0.8333, 0.6667, 0.4315], ["N", 0.8333, 0.1667, 0.4315], ["Ga", 0.0, 0.5, 0.3884], ["Ga", 0.1667, 0.8333, 0.3884], ["Ga", 0.0, 0.0, 0.3884], ["Ga", 0.1667, 0.3333, 0.3884], ["Ga", 0.3333, 0.6667, 0.3884], ["Ga", 0.3333, 0.1667, 0.3884], ["Ga", 0.5, 0.5, 0.3884], ["Ga", 0.6667, 0.8333, 0.3884], ["Ga", 0.5, 0.0, 0.3884], ["Ga", 0.6667, 0.3333, 0.3884], ["Ga", 0.8333, 0.6667, 0.3884], ["Ga", 0.8333, 0.1667, 0.3884], ["N", 0.1667, 0.6667, 0.3744], ["N", 0.3333, 1.0, 0.3744], ["N", 0.1667, 0.1667, 0.3744], ["N", 0.3333, 0.5, 0.3744], ["N", 0.5, 0.8333, 0.3744], ["N", 0.5, 0.3333, 0.3744], ["N", 0.6667, 0.6667, 0.3744], ["N", 0.8333, 1.0, 0.3744], ["N", 0.6667, 0.1667, 0.3744], ["N", 0.8333, 0.5, 0.3744], ["N", 0.0, 0.8333, 0.3744], ["N", 1.0, 0.3333, 0.3744], ["H", 0.3333, 1.0, 0.3519], ["H", 0.1667, 0.1667, 0.3519], ["H", 0.3333, 0.5, 0.3519], ["H", 0.5, 0.8333, 0.3519], ["H", 0.6667, 0.6667, 0.3519], ["H", 0.6667, 0.1667, 0.3519], ["H", 0.8333, 0.5, 0.3519], ["H", 0.0, 0.8333, 0.3519], ["H", 1.0, 0.3333, 0.3519], ["Ga", 0.0054, 0.5019, 0.0009], ["Ga", 0.17, 0.8348, 0.0006], ["Ga", 0.0004, 0.0001, 0.9989], ["Ga", 0.1737, 0.3398, 0.0006], ["Ga", 0.3384, 0.6703, 0.9983], ["Ga", 0.3385, 0.1715, 0.0087], ["Ga", 0.5021, 0.5046, 0.9977], ["Ga", 0.67, 0.8344, 0.0005], ["Ga", 0.5084, 0.0016, 0.999], ["Ga", 0.6664, 0.334, 0.9982], ["Ga", 0.8339, 0.6676, 0.9999], ["Ga", 0.836, 0.1697, 0.9999], ["N", 0.1743, 0.6715, 0.0144], ["N", 0.3396, 0.003, 0.0137], ["N", 0.1675, 0.1668, 0.0141], ["N", 0.3388, 0.5057, 0.0142], ["N", 0.5036, 0.8346, 0.0142], ["N", 0.5037, 0.34, 0.0145], ["N", 0.6684, 0.6668, 0.014], ["N", 0.8369, 0.0023, 0.014], ["N", 0.6691, 0.1702, 0.0141], ["N", 0.8341, 0.5002, 0.0134], ["N", 0.0023, 0.8355, 0.014], ["N", 0.0048, 0.3349, 0.0144], ["Ga", 0.1684, 0.6669, 0.0569], ["Ga", 0.3345, 0.9981, 0.0576], ["Ga", 0.1642, 0.1664, 0.0577], ["Ga", 0.3348, 0.5018, 0.0566], ["Ga", 0.5001, 0.8328, 0.0567], ["Ga", 0.5034, 0.3374, 0.0577], ["Ga", 0.6668, 0.6666, 0.0567], ["Ga", 0.8334, 0.0003, 0.0567], ["Ga", 0.6671, 0.1673, 0.0566], ["Ga", 0.8333, 0.5, 0.0564], ["Ga", 0.9997, 0.8334, 0.0568], ["Ga", 0.0002, 0.3335, 0.057], ["N", 0.0, 0.5, 0.0712], ["N", 0.1667, 0.8333, 0.0712], ["N", 0.0, 0.0, 0.0712], ["N", 0.1667, 0.3333, 0.0712], ["N", 0.3333, 0.6667, 0.0712], ["N", 0.3333, 0.1667, 0.0712], ["N", 0.5, 0.5, 0.0712], ["N", 0.6667, 0.8333, 0.0712], ["N", 0.5, 0.0, 0.0712], ["N", 0.6667, 0.3333, 0.0712], ["N", 0.8333, 0.6667, 0.0712], ["N", 0.8333, 0.1667, 0.0712], ["Ga", 0.0, 0.5, 0.1142], ["Ga", 0.1667, 0.8333, 0.1142], ["Ga", 0.0, 0.0, 0.1142], ["Ga", 0.1667, 0.3333, 0.1142], ["Ga", 0.3333, 0.6667, 0.1142], ["Ga", 0.3333, 0.1667, 0.1142], ["Ga", 0.5, 0.5, 0.1142], ["Ga", 0.6667, 0.8333, 0.1142], ["Ga", 0.5, 0.0, 0.1142], ["Ga", 0.6667, 0.3333, 0.1142], ["Ga", 0.8333, 0.6667, 0.1142], ["Ga", 0.8333, 0.1667, 0.1142], ["N", 0.1667, 0.6667, 0.1283], ["N", 0.3333, 1.0, 0.1283], ["N", 0.1667, 0.1667, 0.1283], ["N", 0.3333, 0.5, 0.1283], ["N", 0.5, 0.8333, 0.1283], ["N", 0.5, 0.3333, 0.1283], ["N", 0.6667, 0.6667, 0.1283], ["N", 0.8333, 1.0, 0.1283], ["N", 0.6667, 0.1667, 0.1283], ["N", 0.8333, 0.5, 0.1283], ["N", 0.0, 0.8333, 0.1283], ["N", 1.0, 0.3333, 0.1283], ["Ga", 0.1667, 0.6667, 0.1713], ["Ga", 0.3333, 1.0, 0.1713], ["Ga", 0.1667, 0.1667, 0.1713], ["Ga", 0.3333, 0.5, 0.1713], ["Ga", 0.5, 0.8333, 0.1713], ["Ga", 0.5, 0.3333, 0.1713], ["Ga", 0.6667, 0.6667, 0.1713], ["Ga", 0.8333, 1.0, 0.1713], ["Ga", 0.6667, 0.1667, 0.1713], ["Ga", 0.8333, 0.5, 0.1713], ["Ga", 0.0, 0.8333, 0.1713], ["Ga", 1.0, 0.3333, 0.1713], ["N", 0.0, 0.5, 0.1854], ["N", 0.1667, 0.8333, 0.1854], ["N", 0.0, 0.0, 0.1854], ["N", 0.1667, 0.3333, 0.1854], ["N", 0.3333, 0.6667, 0.1854], ["N", 0.3333, 0.1667, 0.1854], ["N", 0.5, 0.5, 0.1854], ["N", 0.6667, 0.8333, 0.1854], ["N", 0.5, 0.0, 0.1854], ["N", 0.6667, 0.3333, 0.1854], ["N", 0.8333, 0.6667, 0.1854], ["N", 0.8333, 0.1667, 0.1854], ["Ga", 0.0, 0.5, 0.2284], ["Ga", 0.1667, 0.8333, 0.2284], ["Ga", 0.0, 0.0, 0.2284], ["Ga", 0.1667, 0.3333, 0.2284], ["Ga", 0.3333, 0.6667, 0.2284], ["Ga", 0.3333, 0.1667, 0.2284], ["Ga", 0.5, 0.5, 0.2284], ["Ga", 0.6667, 0.8333, 0.2284], ["Ga", 0.5, 0.0, 0.2284], ["Ga", 0.6667, 0.3333, 0.2284], ["Ga", 0.8333, 0.6667, 0.2284], ["Ga", 0.8333, 0.1667, 0.2284], ["N", 0.1667, 0.6667, 0.2425], ["N", 0.3333, 1.0, 0.2425], ["N", 0.1667, 0.1667, 0.2425], ["N", 0.3333, 0.5, 0.2425], ["N", 0.5, 0.8333, 0.2425], ["N", 0.5, 0.3333, 0.2425], ["N", 0.6667, 0.6667, 0.2425], ["N", 0.8333, 1.0, 0.2425], ["N", 0.6667, 0.1667, 0.2425], ["N", 0.8333, 0.5, 0.2425], ["N", 0.0, 0.8333, 0.2425], ["N", 1.0, 0.3333, 0.2425], ["H", 0.3333, 1.0, 0.2649], ["H", 0.1667, 0.1667, 0.2649], ["H", 0.3333, 0.5, 0.2649], ["H", 0.5, 0.8333, 0.2649], ["H", 0.6667, 0.6667, 0.2649], ["H", 0.6667, 0.1667, 0.2649], ["H", 0.8333, 0.5, 0.2649], ["H", 0.0, 0.8333, 0.2649], ["H", 1.0, 0.3333, 0.2649], ["O", 0.5003, 0.5043, 0.9576], ["La", 0.2193, 0.0364, 0.9297], ["O", 0.3919, 0.4104, 0.8192], ["La", 0.6684, 0.9002, 0.7619], ["O", 0.3572, 0.341, 0.7183], ["O", 0.1597, 0.4402, 0.9072], ["O", 0.9409, 0.7037, 0.8188], ["La", 0.1076, 0.0685, 0.7427], ["O", 0.3293, 0.1411, 0.7679], ["O", 0.5364, 0.4684, 0.7629], ["Zr", 0.1505, 0.4603, 0.6785], ["O", 0.7344, 0.9214, 0.9058], ["O", 0.1226, 0.9944, 0.8276], ["O", 0.0155, 0.8466, 0.9136], ["O", 0.006, 0.008, 0.9576], ["O", 0.2878, 0.5766, 0.7123], ["O", 0.122, 0.6789, 0.9028], ["Zr", 0.3376, 0.4964, 0.9306], ["O", 0.6455, 0.8402, 0.6612], ["Zr", 0.9972, 0.8239, 0.6815], ["La", 0.8423, 0.0509, 0.682], ["La", 0.8856, 0.1297, 0.8521], ["O", 0.8532, 0.657, 0.6579], ["O", 0.5707, 0.9818, 0.7946], ["O", 0.0327, 0.5145, 0.6549], ["Zr", 0.4648, 0.051, 0.8682], ["O", 0.1702, 0.846, 0.9604], ["Zr", 0.5991, 0.5314, 0.8091], ["Zr", 0.9181, 0.5121, 0.8109], ["O", 0.7418, 0.6864, 0.9021], ["La", 0.6815, 0.1864, 0.9271], ["La", 0.018, 0.2103, 0.9291], ["O", 0.3205, 0.6419, 0.6563], ["O", 0.8567, 0.2909, 0.8074], ["O", 0.9868, 0.5294, 0.7694], ["Zr", 0.0037, 0.4697, 0.8914], ["La", 0.7541, 0.6533, 0.7344], ["O", 0.5575, 0.7017, 0.7231], ["O", 0.2007, 0.5872, 0.8179], ["O", 0.362, 0.3495, 0.9076], ["O", 0.9812, 0.5292, 0.8527], ["O", 0.7325, 0.7233, 0.7857], ["Zr", 0.2313, 0.4322, 0.8061], ["O", 0.4444, 0.1469, 0.8247], ["O", 0.2679, 0.0203, 0.8829], ["O", 0.0281, 0.5295, 0.9619], ["Zr", 0.4709, 0.3386, 0.6799], ["O", 0.1701, 0.8518, 0.6571], ["O", 0.8414, 0.6821, 0.9589], ["O", 0.0765, 0.8936, 0.7728], ["Zr", 0.5276, 0.8363, 0.9327], ["O", 0.8382, 0.1786, 0.9602], ["Zr", 0.9246, 0.8763, 0.8058], ["O", 0.8819, 0.2542, 0.894], ["O", 0.821, 0.2093, 0.6559], ["O", 0.786, 0.0782, 0.7298], ["O", 0.3409, 0.1551, 0.6573], ["Zr", 0.8346, 0.8386, 0.9312], ["O", 0.7012, 0.422, 0.8102], ["O", 0.64, 0.4336, 0.7116], ["La", 0.6156, 0.4542, 0.9186], ["O", 0.4802, 0.6686, 0.9051], ["Zr", 0.3474, 0.9918, 0.6834], ["O", 0.5197, 0.9872, 0.9593], ["O", 0.6802, 0.8326, 0.96], ["O", 0.3066, 0.8794, 0.8381], ["O", 0.0644, 0.1191, 0.8881], ["Zr", 0.3821, 0.5126, 0.7424], ["Zr", 0.6449, 0.7573, 0.8705], ["O", 0.2929, 0.8421, 0.7803], ["O", 0.9012, 0.8866, 0.7141], ["O", 0.4105, 0.6321, 0.7811], ["O", 0.6528, 0.2436, 0.7627], ["La", 0.1579, 0.7297, 0.7405], ["O", 0.9134, 0.0222, 0.7799], ["O", 0.6569, 0.1187, 0.8485], ["O", 0.3676, 0.6756, 0.9577], ["O", 0.6255, 0.5896, 0.8501], ["O", 0.4625, 0.1642, 0.708], ["O", 0.2025, 0.3449, 0.9612], ["O", 0.4765, 0.4917, 0.6575], ["Zr", 0.3807, 0.7712, 0.813], ["O", 0.9475, 0.6554, 0.7121], ["O", 0.8236, 0.8911, 0.8435], ["O", 0.8553, 0.4838, 0.9147], ["La", 0.9181, 0.289, 0.7557], ["O", 0.111, 0.2826, 0.8339], ["Zr", 0.4629, 0.7595, 0.6861], ["Zr", 0.5076, 0.2774, 0.7452], ["La", 0.8276, 0.4304, 0.6826], ["O", 0.5013, 0.9562, 0.9015], ["O", 0.4725, 0.9514, 0.6574], ["La", 0.0768, 0.7992, 0.8648], ["O", 0.9823, 0.9733, 0.6571], ["O", 0.1827, 0.3661, 0.7637], ["O", 0.5117, 0.7748, 0.843], ["O", 0.1461, 0.3072, 0.657], ["O", 0.6273, 0.3162, 0.959], ["O", 0.1729, 0.9321, 0.7112], ["O", 0.5386, 0.2265, 0.8926], ["La", 0.2687, 0.2312, 0.8616], ["Zr", 0.01, 0.6685, 0.9387], ["O", 0.6289, 0.3371, 0.6551], ["Zr", 0.2692, 0.9916, 0.8007], ["Zr", 0.6373, 0.186, 0.808], ["O", 0.993, 0.3742, 0.7081], ["O", 0.3826, 0.8551, 0.71]]}, "definitions": "The barrier for holes is the channel's valence edge less the insulator's, and that for electrons is the insulator's conduction edge less the channel's. By our own rule, the glass's valence edge passes over one filled level for every 20 anions, which in oxides usually puts it 0.2 to 0.7 eV under the highest, and with nitrogen can put it further. Its conduction edge passes over up to as many empty levels that are spread over fewer than ten atoms.", "run_times": ["r²SCAN and HSE06 on the channel's crystal (4 atoms): 11 s on 16 vCPUs (Intel Xeon).", "melt, quench and vibrations of the glass with PET-MAD, 6 runs (98 atoms): 708 to 824 s each on 4 vCPUs (Intel Xeon).", "r²SCAN relaxation of the glass in the DFT code, 6 runs (98 atoms): 171 to 575 s each on 16 vCPUs (AMD EPYC, Intel Xeon).", "levels of the glass in the DFT code, once with HSE06 and twice with dielectric-dependent PBE0, 6 runs (98 atoms): 228 to 655 s each on 16 vCPUs (AMD EPYC, Intel Xeon).", "melt and quench of the insulator on the channel with PET-MAD, 10 runs (275 atoms): 872 to 2,039 s each on 16 vCPUs (AMD EPYC, Intel Xeon).", "r²SCAN relaxation of the stack in the DFT code, 10 runs (365 atoms): 329 to 587 s each on 16 vCPUs (AMD EPYC)."]}